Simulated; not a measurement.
{"material": "amorphous Zn₅₂Al₂₅Ge₁₅In₈ oxide", "nominal_atomic_percent": {"Al": 10.8, "Ge": 6.48, "In": 3.46, "O": 56.8, "Zn": 22.46}, "how_its_cells_were_made": "The learned potential PET-MAD-S 1.6 cooled 6 melts of about 99 atoms (starting temperature 3100 to 3600 K) at 67 to 79 K/ps, with its pressure corrected to DFT's, to 45% of their starting temperature, and then to 300 K in a few ps. VASP, in r²SCAN+rVV10 without spin, then relaxed each glass's atoms and volume at 0 K. Springs kept the hot anions from pairing. So fast a quench leaves more disorder than a real glass has, and the composition may really crystallise or unmix.", "cell": "Number 2 of 6. One cell's values scatter about the glass's.", "atoms_in_the_cell": {"Al": 10, "Ge": 6, "In": 4, "O": 55, "Zn": 22}, "structure": {"method": "A learned potential's quench, last relaxed in r²SCAN+rVV10 by our DFT code.", "cubic_cell_side_angstrom": 10.51, "positions_angstrom": {"Al": [[9.94, 7.59, 0.27], [8.88, 9.49, 8.03], [3.04, 4.6, 9.49], [8.82, 9.06, 2.75], [3.81, 9.84, 4.89], [7.07, 5.43, 4.7], [0.93, 4.75, 4.28], [3.99, 1.79, 7.22], [9.1, 1.06, 5.55], [7.28, 1.65, 7.92]], "Ge": [[1.19, 8.19, 8.06], [0.38, 10.42, 1.02], [7.46, 6.46, 7.65], [5.21, 3.53, 2.02], [3.65, 3.52, 4.3], [3.91, 9.74, 9.26]], "In": [[7.06, 8.72, 5.5], [8.24, 4.29, 10.28], [6.98, 8.63, 10.1], [8.18, 1.07, 0.25]], "O": [[1.58, 0.81, 1.93], [5.39, 3.11, 3.79], [3.6, 6.11, 10.21], [1.97, 5.15, 8.21], [7.89, 6.76, 5.6], [0.22, 9.69, 7.79], [2.56, 2.34, 3.66], [2.11, 2.18, 7.81], [8.52, 2.84, 1.2], [6.92, 4.22, 5.95], [7.05, 2.65, 9.36], [9.84, 5.77, 0.4], [2.12, 3.5, 0.03], [3.87, 3.31, 6.1], [3.25, 9.59, 0.34], [8.12, 5.01, 3.32], [7.18, 6.01, 9.43], [7.55, 8.23, 7.67], [8.75, 7.61, 1.72], [0.85, 7.31, 9.5], [2.69, 7.26, 2.43], [9.1, 5.74, 7.6], [6.56, 10.33, 0.71], [0.22, 6.33, 3.99], [8.64, 2.08, 6.91], [4.76, 2.07, 1.18], [5.72, 6.23, 7.22], [0.82, 7.51, 6.51], [7.25, 9.09, 3.51], [8.61, 9.99, 6.21], [8.23, 1.79, 4.24], [2.67, 5.0, 4.63], [3.71, 4.36, 2.44], [4.39, 3.71, 8.72], [2.86, 8.82, 8.05], [4.98, 8.77, 5.68], [0.32, 3.88, 2.87], [9.03, 8.61, 9.67], [10.48, 0.84, 10.11], [4.24, 0.87, 8.82], [2.13, 9.39, 4.55], [0.68, 8.68, 1.09], [10.1, 8.93, 3.86], [5.92, 7.62, 1.12], [3.37, 0.55, 6.11], [7.84, 0.22, 8.77], [0.31, 0.87, 5.38], [5.74, 6.16, 3.84], [4.44, 10.27, 3.29], [5.23, 8.66, 8.95], [5.85, 1.74, 6.89], [0.27, 4.24, 5.82], [6.24, 4.61, 1.11], [9.28, 10.49, 1.78], [9.89, 3.61, 9.04]], "Zn": [[6.66, 2.43, 5.18], [1.95, 3.91, 6.8], [5.45, 6.08, 10.41], [6.98, 6.49, 2.27], [2.73, 7.61, 0.6], [0.91, 2.41, 9.44], [1.24, 8.01, 3.33], [9.74, 5.75, 2.39], [5.8, 9.4, 2.26], [9.89, 6.37, 5.8], [3.95, 6.27, 3.3], [1.86, 3.19, 1.87], [5.34, 4.32, 7.13], [9.38, 3.81, 7.13], [1.55, 0.7, 3.91], [8.94, 3.1, 3.03], [4.64, 7.81, 7.29], [1.5, 0.66, 6.89], [3.58, 0.53, 1.76], [5.18, 2.33, 9.85], [0.31, 9.21, 5.55], [0.29, 5.35, 9.14]]}}, "density": {"method": "The volume that VASP's r²SCAN+rVV10 gave after the learned potential's quench.", "known_error": "It was 4% from the measured density (root mean square) in 45 oxide glasses and dense films.", "g_per_cm3": 4.98}, "thermal_conductivity": {"method": "Calculated by the harmonic theory of Allen and Feldman, in r²SCAN+rVV10 without spin, by our plane-wave PAW DFT code. That relaxed the cell's atoms again at its volume, to 0.003 eV/Å, and found its force constants by perturbation theory, at 500 eV and Γ. They were interpolated to 4×4×4 wavevectors, with the long-ranged forces of the Born charges. A mode's diffusivity sums its couplings to the others by the heat flux, and we gave that sum's delta function a Gaussian's standard deviation of 1.1 meV, which is four spacings of the lower half of the modes. The modes have Bose–Einstein statistics, and the structure is frozen at every temperature. Anharmonicity, the long free paths of sound waves, any electrons' heat and a film's interfaces are left out.", "known_error": "It usually reads low, and it failed its check on films. For about 55 bulk oxide glasses at room temperature, it gave a median 0.8 of the measured value, and 0.65 to 1.1 for eight in ten. About a quarter of those were measured as diffusivities, which we multiplied by our own heat capacities. For 19 oxide and nitride films the median was 0.8 too, but that range was 0.5 to 1.6, and it predicted the changes between one laboratory's films no better than assuming none. In–Zn and In–Ga–Zn oxides read 0.45 to 0.75, and no oxide of Hf or Zr could be checked. Other temperatures are nearly unchecked, and the cold values can be much lower still, as Si₃N₄'s was at 100 K.", "cautions": ["Some of these results are doubtful; see the notes after them."], "at_300_k_w_per_m_k": 0.797, "along_x_y_and_z_at_300_k_w_per_m_k": [0.754, 0.786, 0.851], "by_temperature_w_per_m_k": {"100 K": 0.465, "150 K": 0.601, "200 K": 0.691, "250 K": 0.753, "300 K": 0.797, "400 K": 0.853, "500 K": 0.884, "600 K": 0.903}, "notes_on_the_results": {"cautions": ["In this cell, some interpolated modes away from Γ are imaginary, and are left out."]}}, "dielectric_response": {"method": "Perturbation theory in r²SCAN+rVV10 by our DFT code, on a shifted 2×2×2 mesh, with the ions' part from the harmonic modes at Γ. One soft mode can dominate that part in a cell.", "known_error": "These weren't themselves checked against measurements. In 356 oxide cells both constants were a median 2% above those of a method in VASP, whose static constant erred by about 25% against measured oxides. That one was 1.6 to 1.8 times too high for five of nine films with much La or Zr, and only 0.4 to 0.6 of the four highest measured constants, those of Nb₂O₅, SrTa₂O₆, LaLuO₃ and a bismuth borate.", "electronic_dielectric_constant": 3.58, "static_dielectric_constant": 13.0, "mean_born_charges_e": {"Al": 2.74, "Ge": 3.32, "In": 3.19, "O": -1.94, "Zn": 2.12}}, "run_times": ["r²SCAN+rVV10 relaxation, perturbation theory with a field and Allen–Feldman sums in our DFT code (97 atoms): 519 s on 16 vCPUs (AMD EPYC)."]}